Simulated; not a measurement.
{"formula": "ScMg2Zn", "space_group": "Cmcm", "property": "Bader charges", "method": {"name": "r²SCAN, with Bader's analysis of the density", "program": "our DFT code", "known_error": "In our tests on over 100 crystals, our DFT code's and VASP's mean charges of an element differed by 0.01 e in the median, and by about 0.3 e at most, in perchlorates, where our DFT code's match a calculation with all the electrons."}, "notes": ["A Bader charge is not an oxidation state: in a salt it's usually smaller, and in an alloy it also counts how the atoms share the space.", "Our own script averages the atoms' charges, and gives any maximum of the density on a bond between two like atoms of a non-metal or metalloid to those atoms.", "Electrons between the atoms, as in an electride, count as an atom's unless the density has a maximum there."], "caution": "Some of these results are doubtful; see the notes after them.", "structure": {"cell": {"a": 5.975, "b": 11.129, "c": 4.787}, "sites": [["Sc", "4c", 0, 0.1856, 0.25], ["Mg", "8g", 0.2463, 0.4242, 0.25], ["Zn", "4c", 0, 0.6688, 0.25]], "relaxed_in": "r²SCAN", "starting_structure": "a calculated one from the Open Quantum Materials Database"}, "values": {"mean_charges_e": {"Sc": 1.24, "Mg": null, "Zn": -2.92}, "mean_basin_volumes_Å3": {"Sc": 14.6, "Mg": 10.9, "Zn": 39.9}, "electrons_outside_the_atoms_per_formula_unit": null}, "ground_state": {"method": "r²SCAN", "program": "our DFT code", "energy_above_hull_meV_per_atom": 59, "magnetic_order": "none"}, "notes_on_the_results": {"notes": ["The density has maxima away from the nuclei, whose 0.36 electrons per formula unit belong to no atom.", "Some are so faint that a small change of the density could remove them. Mg has +1.02 e with them and about +0.84 without, so its charge is not settled.", "The basins leave out 4% of the cell, where the density is under 0.001 electrons per bohr³ or belongs to no atom.", "The remaining notes are on the crystal's structure and ground state.", "Another structure of this formula, one from Alexandria in space group I4/mmm, lies 47 meV per atom below the crystal."]}, "run_times": {"this_property": ["Our DFT code, r²SCAN single point with Bader charges (8 atoms, 576 k-points): 51 s on 4 vCPUs (Intel Xeon)."]}}